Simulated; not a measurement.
{"formula": "Ti2Co4GaAl", "space_group": "P4/mmm", "property": "magnetic moments under pressure", "method": {"name": "r²SCAN, from cells of slightly less and more volume with the shape and atoms relaxed, at 0 K", "program": "dft", "known_error": "In our tests of r²SCAN on three strongly magnetic metals, the net moment's fall with pressure was within 12% of the measured one in two of them, but three times too small in YFe₂, and in 29 crystals whose d ln m/d ln V was 1 or more, another meta-GGA found no magnetic order in half, and typically differed by a factor of two in the rest."}, "notes": ["The remaining notes are on the crystal's structure and ground state.", "r²SCAN can give a metal moments that are too large, or that the real one lacks, and can choose the wrong order."], "caution": "The crystal's structure or ground state is in some doubt; see the notes after the results.", "structure": {"cell": {"a": 4.09, "c": 5.888}, "sites": [["Ti", "1a", 0, 0, 0], ["Ti", "1d", 0.5, 0.5, 0.5], ["Co", "4i", 0, 0.5, 0.2487], ["Ga", "1b", 0, 0, 0.5], ["Al", "1c", 0.5, 0.5, 0]], "relaxed_in": "r²SCAN", "starting_structure": "a calculated one from the Open Quantum Materials Database"}, "values": {"log_moment_slope_with_log_volume": 1.94, "hydrostatic_bulk_modulus_GPa": 174}, "ground_state": {"method": "r²SCAN", "program": "dft", "energy_above_hull_meV_per_atom": 0, "magnetic_order": "antiferromagnetic"}, "notes_on_the_results": {"notes": ["With 2% less and more volume (steps of 0.02 in ln V), and the shape and atoms relaxed, in the same magnetic order, the pressure changes by +3.64 and −3.31 GPa, which is a bulk modulus of 174 GPa. Each 1% of volume changes a by 0.33% and c by 0.33%.", "The integral of the spin density's size, which is 0.65 μB per atom, changes by −3.85% when squeezed and by +3.90% when stretched, so d ln m/d ln V is 1.94.", "The remaining notes are on the crystal's structure and ground state.", "In its magnetic order, a distortion strains the crystal by up to 1.8%, which is averaged out in the structure that is given."]}, "run_times": {"this_property": ["r²SCAN relaxation in a fixed cell, 6 runs (16 atoms, 432 k-points, spin-polarised): from 32 s (1 step) to 66 s (2 steps) on 16 vCPUs, summing to 4.9 min."]}}